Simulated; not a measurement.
{"formula": "Y3Mg3IrPd2", "space_group": "P-62m", "property": "electric field gradients and quadrupole couplings", "method": {"name": "r²SCAN", "program": "our DFT code", "known_error": "These runs use's own PAW data, which differ from the ground state's."}, "notes": ["The gradients are for atoms at rest. Vzz is the tensor's principal value of largest size. A coupling is the size of eQVzz/h, for the isotope's tabulated quadrupole moment Q (Stone, IAEA, INDC(NDS)-0833, 2021).", "Spin–orbit coupling is left out, which can move the gradients at and beside Ir. In our tests it moved some heavy elements' by next to nothing, and Bi's in Bi₂Se₃ by over half."], "caution": "Some of these results are doubtful; see the notes after them.", "structure": {"cell": {"a": 7.324, "c": 4.136}, "sites": [["Y", "3f", 0.4032, 0, 0], ["Mg", "3g", 0.7597, 0, 0.5], ["Ir", "1a", 0, 0, 0], ["Pd", "2d", "1/3", "2/3", 0.5]], "relaxed_in": "r²SCAN", "starting_structure": "a calculated one from the Open Quantum Materials Database"}, "values": {"sites": {"Y": {"Vzz_1e21_V_per_m2": -0.55, "asymmetry": 0.48}, "Mg": {"Vzz_1e21_V_per_m2": 0.97, "asymmetry": 0.28, "isotope": "25Mg", "quadrupole_coupling_size_MHz": 4.65, "highest_NQR_line_MHz": 1.38}, "Ir": {"Vzz_1e21_V_per_m2": 7.43, "asymmetry": 0.0, "Vzz_axis": "along c", "isotope": "191Ir", "quadrupole_coupling_size_MHz": 147, "highest_NQR_line_MHz": 73.3}, "Pd": {"Vzz_1e21_V_per_m2": 5.32, "asymmetry": 0.0, "isotope": "105Pd", "quadrupole_coupling_size_MHz": 84.9, "highest_NQR_line_MHz": 25.5}}}, "ground_state": {"method": "r²SCAN", "program": "our DFT code", "energy_above_hull_meV_per_atom": 10, "magnetic_order": "none"}, "notes_on_the_results": {"notes": ["By Löwdin's projections in our DFT code, Ir's d orbitals hold 8.57 electrons, and dxy + dx²−y² − (dxz + dyz)/2 − dz² is −0.10, with z along the axis of Vzz. These counts move charge from anions to cations, so they compare only between sites with like neighbours, and to about 0.03 electron. A positive imbalance makes Vzz more positive, but uneven p orbitals, which aren't counted, often outweigh it.", "The gradient at Pd is what is left of large parts that cancel. In our repeats of gradients over 0.3 × 10²¹ V/m² that passed our other checks, our DFT code's and VASP's sizes differed by over a quarter at 3 of 36 sites of Pd.", "The gradient at Ir is less sure than the known error says.", "At Y, Mg and Pd, a coarser mesh of k-points may change the gradient by up to a quarter, or by 0.04 × 10²¹ V/m² where it is small."]}, "run_times": {"this_property": ["Our DFT code, r²SCAN single point with electric field gradients (9 atoms, 2,420 k-points): 74 s on 4 vCPUs (Intel Xeon).", "Our DFT code, r²SCAN single point with electric field gradients on a coarser k-mesh as a check (9 atoms, 1,215 k-points): 54 s on 4 vCPUs (Intel Xeon).", "Our DFT code, r²SCAN single point (9 atoms, 588 k-points): 33 s on 4 vCPUs (AMD EPYC).", "Together these used 11 vCPU-minutes."]}}